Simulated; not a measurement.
{"material": "amorphous Al₅₄Hf₄₆ oxynitride with 5% N", "nominal_atomic_percent": {"Al": 20.09, "Hf": 17.11, "N": 3.14, "O": 59.66}, "how_its_cells_were_made": "The learned potential PET-MAD-S 1.6 cooled 6 melts of about 99 atoms (starting temperature 4000 to 4500 K) at 88 to 99 K/ps, with its pressure corrected to DFT's, to 45% of their starting temperature, and then to 300 K in a few ps. VASP, in r²SCAN+rVV10 without spin, then relaxed each glass's atoms and volume at 0 K. Springs kept the hot anions from pairing. So fast a quench leaves more disorder than a real glass has, and the composition may really crystallise or unmix.", "cell": "Number 2 of 6. One cell's values scatter about the glass's.", "atoms_in_the_cell": {"Al": 19, "Hf": 17, "N": 3, "O": 58}, "structure": {"method": "A learned potential's quench, last relaxed in r²SCAN+rVV10 by our DFT code.", "cubic_cell_side_angstrom": 10.525, "positions_angstrom": {"Al": [[8.03, 3.97, 0.28], [4.75, 8.98, 2.33], [0.83, 7.45, 6.43], [0.38, 3.69, 10.52], [2.43, 6.59, 4.12], [1.93, 2.23, 1.73], [8.24, 4.25, 3.1], [2.15, 6.02, 8.87], [1.07, 4.58, 6.02], [0.22, 0.07, 2.86], [2.97, 3.34, 8.04], [4.07, 7.88, 9.9], [1.83, 1.32, 9.7], [10.49, 2.58, 4.26], [0.47, 4.99, 2.33], [7.65, 0.91, 5.1], [1.93, 9.17, 8.32], [10.12, 2.84, 8.15], [4.96, 1.47, 3.13]], "Hf": [[9.63, 6.48, 9.96], [5.82, 5.41, 9.07], [6.58, 6.37, 4.28], [4.81, 2.31, 10.18], [6.97, 7.34, 1.19], [7.91, 8.34, 7.26], [7.37, 0.7, 1.65], [9.89, 9.77, 0.1], [3.19, 2.83, 4.88], [1.97, 8.0, 1.4], [8.65, 5.38, 6.45], [6.05, 3.56, 5.99], [4.59, 0.11, 7.51], [4.37, 7.4, 6.77], [7.74, 0.63, 8.35], [10.31, 10.43, 6.13], [2.94, 9.62, 4.86]], "N": [[2.49, 7.6, 5.65], [3.76, 9.03, 8.47], [7.52, 4.51, 4.8]], "O": [[7.99, 3.03, 1.84], [0.71, 5.26, 9.61], [5.5, 6.98, 10.43], [5.72, 7.55, 2.89], [7.68, 5.73, 10.29], [10.0, 4.14, 3.57], [1.19, 2.79, 5.5], [9.34, 1.39, 4.77], [3.52, 0.95, 5.67], [7.59, 5.83, 2.51], [5.55, 1.64, 1.44], [3.25, 2.22, 2.98], [3.15, 8.04, 3.2], [1.21, 6.53, 2.74], [4.69, 9.2, 5.91], [1.07, 9.79, 1.58], [9.73, 4.97, 1.04], [0.72, 1.74, 2.96], [6.46, 9.72, 7.81], [8.95, 6.64, 8.05], [2.33, 4.85, 4.59], [5.2, 2.88, 4.28], [9.62, 1.27, 7.61], [4.13, 3.38, 6.65], [0.36, 7.92, 0.09], [8.58, 8.13, 0.44], [1.1, 10.25, 9.43], [8.92, 9.44, 8.7], [3.78, 8.87, 0.86], [0.07, 6.02, 5.75], [1.26, 2.81, 8.76], [5.83, 1.27, 8.85], [9.26, 3.41, 9.59], [1.54, 3.96, 1.44], [9.99, 8.52, 6.39], [9.95, 3.93, 6.82], [0.57, 1.88, 0.41], [3.32, 1.53, 8.5], [8.23, 0.71, 10.33], [4.25, 10.33, 3.34], [3.96, 6.34, 8.44], [1.32, 7.48, 8.14], [9.19, 10.37, 2.09], [2.69, 6.84, 10.43], [6.98, 4.57, 7.53], [4.05, 4.01, 9.32], [7.85, 7.15, 5.53], [6.26, 7.12, 7.73], [5.04, 5.95, 5.44], [1.67, 10.01, 6.79], [3.03, 1.67, 0.45], [6.75, 0.87, 3.63], [2.1, 4.83, 7.44], [6.39, 9.44, 1.48], [0.86, 10.01, 4.38], [8.19, 10.07, 6.06], [6.89, 1.8, 6.44], [6.36, 3.69, 10.21]]}}, "density": {"method": "The volume that VASP's r²SCAN+rVV10 gave after the learned potential's quench.", "known_error": "It was 4% from the measured density (root mean square) in 45 oxide glasses and dense films.", "g_per_cm3": 6.43}, "thermal_conductivity": {"method": "Calculated by the harmonic theory of Allen and Feldman, in r²SCAN+rVV10 without spin, by our plane-wave PAW DFT code. That relaxed the cell's atoms again at its volume, to 0.003 eV/Å, and found its force constants by perturbation theory, at 500 eV and Γ. They were interpolated to 4×4×4 wavevectors, with the long-ranged forces of the Born charges. A mode's diffusivity sums its couplings to the others by the heat flux, and we gave that sum's delta function a Gaussian's standard deviation of 1.4 meV, which is four spacings of the lower half of the modes. The modes have Bose–Einstein statistics, and the structure is frozen at every temperature. Anharmonicity, the long free paths of sound waves, any electrons' heat and a film's interfaces are left out.", "known_error": "It usually reads low, and it failed its check on films. For about 55 bulk oxide glasses at room temperature, it gave a median 0.8 of the measured value, and 0.65 to 1.1 for eight in ten. About a quarter of those were measured as diffusivities, which we multiplied by our own heat capacities. For 19 oxide and nitride films the median was 0.8 too, but that range was 0.5 to 1.6, and it predicted the changes between one laboratory's films no better than assuming none. In–Zn and In–Ga–Zn oxides read 0.45 to 0.75, and no oxide of Hf or Zr could be checked. Other temperatures are nearly unchecked, and the cold values can be much lower still, as Si₃N₄'s was at 100 K.", "at_300_k_w_per_m_k": 0.874, "along_x_y_and_z_at_300_k_w_per_m_k": [0.891, 0.857, 0.875], "by_temperature_w_per_m_k": {"100 K": 0.362, "150 K": 0.54, "200 K": 0.683, "250 K": 0.793, "300 K": 0.874, "400 K": 0.981, "500 K": 1.04, "600 K": 1.08}}, "dielectric_response": {"method": "Perturbation theory in r²SCAN+rVV10 by our DFT code, on a shifted 2×2×2 mesh, with the ions' part from the harmonic modes at Γ. One soft mode can dominate that part in a cell.", "known_error": "These weren't themselves checked against measurements. In 356 oxide cells both constants were a median 2% above those of a method in VASP, whose static constant erred by about 25% against measured oxides. That one was 1.6 to 1.8 times too high for five of nine films with much La or Zr, and only 0.4 to 0.6 of the four highest measured constants, those of Nb₂O₅, SrTa₂O₆, LaLuO₃ and a bismuth borate.", "electronic_dielectric_constant": 3.6, "static_dielectric_constant": 12.1, "mean_born_charges_e": {"Al": 2.9, "Hf": 4.64, "N": -2.59, "O": -2.18}}, "run_times": ["r²SCAN+rVV10 relaxation, perturbation theory with a field and Allen–Feldman sums in our DFT code (97 atoms): 537 s on 16 vCPUs (AMD EPYC)."]}